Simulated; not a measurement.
{"title": "Diffusion of Pd through V₂N, by V vacancies", "series": ["Guests in V₂N, on the V site", "Pd in conducting nitrides, on a metal's site"], "method": "Plane-wave PAW DFT in our DFT code, in a neutral periodic cell of the ideal crystal, of fixed size, at 0 K, with no zero-point energy or spin–orbit coupling. The learned potential PET-MAD-S 1.6 proposed starting structures, and gives none of the values. r²SCAN relaxed them with quicker settings: a 2×2×2 k-mesh, a smearing of 0.2 eV, coarser grids, larger cores for a host's late metals, and plane waves that fade out around 390 eV. r²SCAN's energies are single points at those structures, on a 6×6×6 mesh (interpolated from a coarser one) with that cutoff at 510 eV and a search for lower electronic and magnetic states, and are extrapolated from a smearing of 0.1 eV to none. PBEsol, RPBE and optB86b-vdW gave single points on the coarse mesh, with spin only where r²SCAN has moments and with those structures stretched to each one's own lattice, and take r²SCAN's correction for the mesh.", "search": "The potential found 23 forms and tried 99 paths between them. r²SCAN then made 18 relaxations, screened the saddles that could matter by single points, and made 27 climbing-image elastic bands, from bent starts. No saddle's vibrations were calculated. The search allows one vacancy, within 5.0 Å of the guest, and at most one host atom on a wrong site, so it leaves out clusters of vacancies. This is diffusion through the perfect lattice, while in a real film grain boundaries are often much faster.", "definitions": "The migration barrier is the highest saddle of the lowest path found on which the guest can travel without end, over the defect's lowest form. The pair has to travel as a whole, so the vacancy must also get round the guest, or leave it and come back. A binding energy is positive where the two attract. The activation energies are the highest saddle over the lone guest on its site, with and without the cost of making the vacancy, and hold at low temperature while few guests are paired. But where a vacancy costs less than the binding energy, most guests on these sites are paired in equilibrium, so the one with equilibrium vacancies counts from the pair, and equals the migration barrier. Clusters aren't allowed for. A guest that prefers another sort of site has to pay that difference too. A removed host atom goes to a reservoir at either of two limits. Each is where the host meets that pure element (body-centred cubic V; N₂ gas) or, if that comes first, where the other element's vacancies cost nothing. Each method has its own limits, which are named as in r²SCAN. These are outer bounds, which ignore antisites, the host's other compounds and any that the guest would form. A relaxation volume is by how much the defect would swell the crystal at a fixed shape (which the bulk modulus also assumes), and directions are on the conventional cell's three axes.", "known_errors": "Against measurements, the main method's activation energies with equilibrium vacancies, taken at a pure element's chemical potential or midway between the two and not at these records' narrower limits, were 51% off on average (2.25 eV, and at worst 101% too high, for Mo in MoSi₂) for 10 cases in TiC, ZrC, NbC, NiAl, MoSi₂, TiSi₂, CoSi₂ and TiN, and 9 were too high. That misses our mark for the values. The other functionals erred alike. The cell's size and the search's limits explain a part. The rest, which wasn't tested, is probably that real samples are off stoichiometry, and diffuse by clusters of defects or along boundaries. So diffusion in a real film may be many decades faster. The barrier wasn't checked apart from the other terms. In tests, a final mesh 1.6 times as dense moved 9 barriers by 0.01 eV on average (0.4% of their size, and 0.03 eV at most), and 21 vacancies' formation energies by 0.03 eV on average (1.4% of their size, and 0.13 eV at most). Cells of twice the size moved 14 barriers by 0.09 eV on average (3.0% of their size, and 0.39 eV at most), and 12 vacancies' formation energies by 0.07 eV on average (2.3% of their size, and 0.29 eV at most). VASP in our DFT code's place moved 7 barriers by 0.01 eV on average (0.3% of their size, and 0.02 eV at most), and 4 vacancies' formation energies by 0.01 eV on average (0.3% of their size, and 0.02 eV at most). The search can miss a lower path or form. Of 53 routes that a test searched again, twice as hard and with other potentials, 4 ended with a saddle or a resting form over 0.1 eV lower, and 2 with one that much higher, by up to 23% of the barrier. Binding energies are less sure in proportion. The denser mesh moved 7 of them by 0.03 eV on average (9% of their size, and 0.06 eV at most), and the larger cells moved 10 by 0.04 eV (10%, and 0.14 eV at most).", "host": {"name": "V₂N", "structure": "ε-Fe₂N type, a hexagonal metal with half its octahedral holes filled", "space_group": "P-31m (162)", "r²SCAN lattice constants, Å": [4.876, 4.876, 4.515], "r²SCAN bulk modulus, GPa": 287, "supercell": "108 sites, at least 10.75 Å from their images", "formation energy, eV per atom": {"r²SCAN": -1.1, "PBEsol": -1.12, "RPBE": -0.85, "optB86b-vdW": -1.1}, "r²SCAN mean Bader charges, e": {"V": 0.89, "N": -1.79}, "r²SCAN chemical potentials, in eV from the pure elements'": {"V-rich": {"V": 0.0, "N": -3.29}, "N-rich": {"V": -1.64, "N": 0.0}}}, "values": {"migration barrier, eV": {"r²SCAN": 2.73, "PBEsol": 2.83, "RPBE": 2.62, "optB86b-vdW": 2.68}, "vacancy's formation energy, eV": {"against pure V": {"r²SCAN": 2.77, "PBEsol": 3.0, "RPBE": 2.48, "optB86b-vdW": 2.88}, "V-rich": {"r²SCAN": 2.77, "PBEsol": 3.0, "RPBE": 2.48, "optB86b-vdW": 2.88}, "N-rich": {"r²SCAN": 1.13, "PBEsol": 1.31, "RPBE": 1.21, "optB86b-vdW": 1.23}}, "activation energy with equilibrium vacancies, eV": {"V-rich": {"r²SCAN": 5.05, "PBEsol": 5.37, "RPBE": 4.7, "optB86b-vdW": 5.1}, "N-rich": {"r²SCAN": 3.41, "PBEsol": 3.69, "RPBE": 3.43, "optB86b-vdW": 3.45}}, "binding energy of the lowest pair, eV": {"r²SCAN": 0.45, "PBEsol": 0.46, "RPBE": 0.4, "optB86b-vdW": 0.46}, "activation energy at a fixed concentration of vacancies, eV": {"r²SCAN": 2.28, "PBEsol": 2.37, "RPBE": 2.22, "optB86b-vdW": 2.22}, "r²SCAN binding energy of a pair 4.87 Å apart, partly with the quicker settings, eV": 0.03, "the path's highest hop that moves the guest": {"in which": "the guest moves 2.6 Å", "its top over the lowest pair, eV": {"r²SCAN": 0.9, "PBEsol": 0.99, "RPBE": 0.83, "optB86b-vdW": 0.9}}, "directions": "That barrier is for travel in all three dimensions.", "agreement": "r²SCAN, PBEsol, RPBE and optB86b-vdW put the migration barrier from 2.62 to 2.83 eV, a spread of 8% of r²SCAN's value."}, "rates": {"about": "Each is log₁₀ of a rate in s⁻¹, as ν exp(−E/kT) with that functional's energy. ν is 5.6 THz, the frequency in a sine-shaped well of the limiting hop's r²SCAN height, length and mass. That leaves out the entropy and the number of equivalent hops, which can add two or more decades, and an error of 0.1 eV is 0.75 decades at 400 °C.", "one pair's passages over the highest saddle": {"100 °C": {"r²SCAN": -24.2, "PBEsol": -25.5, "RPBE": -22.6, "optB86b-vdW": -23.4}, "400 °C": {"r²SCAN": -7.7, "PBEsol": -8.5, "RPBE": -6.9, "optB86b-vdW": -7.3}, "800 °C": {"r²SCAN": -0.1, "PBEsol": -0.6, "RPBE": 0.5, "optB86b-vdW": 0.2}}}, "the lowest form, in r²SCAN": {"form": "The guest is on a site of V, 0.09 Å from its centre. Empty site: V (2.7 Å from the guest).", "guest's nearest atoms' distances, Å": {"N": [2.03, 2.16, 2.16]}, "guest's Bader charge, e": -0.21, "guest's Bader volume, Å³": 16.8, "guest's moment, μB": 0.0, "relaxation volume, Å³": 0.3, "atoms around the guest (x y z from it, Å)": "N -0.85 1.46 1.13; N 1.72 0.02 -1.31; N -0.88 -1.48 -1.31; V 0.83 1.41 2.19; V -1.64 -0.01 2.19; V 2.41 1.38 -0.08; V -2.40 -1.40 -0.08; V 2.44 -1.40 -0.10; V 0.00 -2.81 -0.10; V -0.01 2.83 -0.05; V -2.45 1.43 -0.05; V 0.80 -1.39 -2.35; V 0.87 1.40 -2.42; V -1.65 -0.05 -2.42; N 1.61 -2.78 1.02; N 1.61 2.80 -1.22; N -3.23 0.00 -1.22"}, "the highest saddle, in r²SCAN": {"on a hop in which": "an atom of V moves 2.81 Å", "that atom's nearest atoms' distances, Å": {"N": [1.91, 2.09, 2.27], "V": [2.32, 2.37]}, "guest's nearest atoms' distances, Å": {"N": [2.03, 2.22, 2.42]}, "guest's Bader charge, e": -0.45, "guest's Bader volume, Å³": 16.9, "guest's moment, μB": 0.01, "relaxation volume, Å³": 4.1, "atoms around the guest (x y z from it, Å)": "N -1.14 1.45 0.83; N 1.53 -0.05 -1.61; N -1.04 -1.54 -1.56; V -1.84 -0.03 1.90; V 1.94 0.83 1.66; V 0.72 -1.57 2.06; V 2.23 -1.47 -0.43; V -0.19 2.74 -0.27; V 2.41 1.33 -0.56; V -0.19 -2.84 -0.35; V -2.56 -1.44 -0.31; V -2.66 1.34 -0.34; V 0.63 -1.48 -2.59; V 0.68 1.32 -2.68; V -1.81 -0.14 -2.65; N 1.48 -2.85 0.79; N 1.42 2.74 -1.49"}, "path": {"about": "Energies here are r²SCAN's with the quicker settings, over form A, which is the lowest with the final ones. These hops can be repeated without end, and each round advances the guest by 2.44 Å along [1 0 0] on average.", "forms": {"A": {"energy, eV": 0.0, "form": "The guest is on a site of V, 0.09 Å from its centre. Empty site: V (2.7 Å from the guest)."}, "B": {"energy, eV": 0.45, "form": "The guest is on a site of V, 0.21 Å from its centre. Empty site: V (3.8 Å from the guest)."}, "C": {"energy, eV": 0.21, "form": "The guest is on a site of V, 0.32 Å from its centre. Empty site: V (2.4 Å from the guest)."}}, "hops": [{"from": "A", "to": "B", "in which": "an atom of V moves 2.76 Å", "top, eV": 2.67}, {"from": "B", "to": "C", "in which": "an atom of V moves 2.81 Å", "top, eV": 2.79}, {"from": "C", "to": "C", "in which": "the guest moves 2.1 Å", "top, eV": null, "note": "Its top wasn't converged in DFT, but was judged to lie below the highest."}, {"from": "C", "to": "B", "in which": "an atom of V moves 2.81 Å", "top, eV": 2.79}, {"from": "B", "to": "A", "in which": "an atom of V moves 2.76 Å", "top, eV": 2.67}, {"from": "A", "to": "A", "in which": "the guest moves 2.6 Å", "top, eV": 0.92}]}, "run_times": ["r²SCAN relaxation of the perfect supercell, in our DFT code (108 atoms): 55 s on 16 vCPUs (AMD EPYC).", "r²SCAN single points at the full cutoff, on the fine mesh with a search for lower electronic states, and on the coarse mesh, in our DFT code, 2 runs (107 to 108 atoms): 657 to 684 s each on 16 vCPUs (AMD EPYC).", "single points in PBEsol, RPBE, optB86b-vdW, in our DFT code, 2 runs (107 to 108 atoms): 103 to 105 s each on 8 vCPUs (AMD EPYC).", "relaxations of a reference crystal or molecule in each functional, in our DFT code, 8 runs (1 to 9 atoms): 8 to 49 s each on 8 vCPUs (AMD EPYC, Intel Xeon).", "a search for forms and paths with the learned potential PET-MAD-S 1.6, which only proposes structures (107 atoms): 517 s on 8 vCPUs (Intel Xeon).", "a stretch of the search for the lowest path, which is many r²SCAN relaxations and elastic bands, in our DFT code (107 atoms): 457 s on one H100.", "r²SCAN single points at the full cutoff, on the fine mesh with a search for lower electronic states, and on the coarse mesh, in our DFT code, 11 runs (107 to 108 atoms): 36 to 50 s each on one H100.", "single points in PBEsol, RPBE, optB86b-vdW, in our DFT code, 2 runs (107 to 108 atoms): 10 to 162 s each on one H100.", "a search for single sites' forms with the learned potential PET-MAD-S 1.6, which only proposes structures, 2 runs (107 to 108 atoms): 75 to 533 s each on 4 vCPUs (AMD EPYC).", "r²SCAN relaxations of one site, in our DFT code, 2 runs (107 to 108 atoms): 137 to 436 s each on 8 vCPUs (AMD EPYC, AMD EPYC 9755)."]}